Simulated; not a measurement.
{"formula": "Ca3Cu2Si3", "space_group": "Cmcm", "property": "optical response and colour of a metal", "method": {"name": "r²SCAN", "program": "dft", "known_error": "In our tests on 21 metals, its reflectance near 633 nm missed the measured one by 4 percentage points in the median, but by 19 to 28 in copper, TiN and AuAl₂, and in an earlier test by 38 in VN."}, "notes": ["The spectrum is that of independent particles, without local fields or spin–orbit coupling. The free electrons' damping isn't calculated, but taken as 0.1 eV. The transitions between bands are smeared by 0.1 eV, and their lifetimes, which would smooth peaks and dips, are left out.", "A reflectance is a flat surface's at normal incidence, and the colour is that of its mirror reflection in daylight. They and ε are means over polarisations. The film is free-standing and has that mean ε, and the sunlight is AM1.5G. The sphere is far smaller than the wavelength, and a value for a range is a mean over photon energy. The dip is the lowest clear local minimum from 390 to 750 nm, and its place is only rough.", "r²SCAN puts the filled d bands of Cu too high, so any transitions from them begin too low, in a true metal by some tenths of an eV.", "The lowest plasmon is taken as the first energy at which ε₁ rises through zero with an ε₂ under 2, or under 5 if that zero is sharp. The strongest peak of energy loss can lie far higher. Over 8 eV ε₁ often grazes zero, so the plasmon can be many eV wide, and another zero could have counted. Its energy hasn't been tested against measurement."], "structure": {"cell": {"a": 4.061, "b": 10.859, "c": 15.161}, "sites": [["Ca", "4c", 0, 0.0591, 0.25], ["Ca", "8f", 0, 0.3529, 0.0957], ["Cu", "8f", 0, 0.3575, 0.6185], ["Si", "4c", 0, 0.7683, 0.25], ["Si", "8f", 0, 0.0747, 0.0546]], "relaxed_in": "r²SCAN", "starting_structure": "a calculated one from the Alexandria database"}, "values": {"unscreened_plasma_energy_of_free_electrons_eV": 3.14, "least_unscreened_plasma_energy_over_polarisations_eV": 1.86, "polarisation_of_plasmon_and_onset": "along a", "lowest_plasmon_eV": 13.65, "interband_onset_eV": null, "reflectance_percent": {"450 nm": 44, "550 nm": 50, "633 nm": 48, "650 nm": 47}, "permittivity_at_633_nm": {"ε1": 4.0, "ε2": 17}, "dip_in_reflectance": {"wavelength_nm": 720, "reflectance_percent": 44}, "interband_ε2": {"0.5 eV": 22, "0.75 eV": 17, "1 eV": 18, "1.25 eV": 16, "1.5 eV": 13, "2 eV": 17, "3 eV": 8.4, "5 eV": 7.0}, "colour_CIELAB": {"L*": 76, "a*": -2, "b*": 6, "C*": 6}, "sunlight_absorbed_by_an_opaque_piece_percent": 51, "daylight_through_a_10_nm_film_percent": 30, "width_of_hyperbolic_range_eV": 0.1, "absorption_of_a_small_sphere_in_water_um2_per_um3": {"400 to 700 nm": 21, "700 to 1350 nm": 7.5}, "mean_interband_ε2_from_800_to_2500_nm": 17}, "ground_state": {"method": "r²SCAN", "program": "dft", "energy_above_hull_meV_per_atom": 17, "magnetic_order": "none"}, "notes_on_the_results": {"notes": ["The free electrons' plasma energy is 3.14 eV (4.3 along a, 2.7 along b and 1.9 along c). The plasmon is given for light polarised along a, where the crystal conducts best. That polarisation's ε₁ first rises through zero at 1.63 eV, but with an ε₂ of 9.9 that is too damped to count as a plasmon. The lowest zero that is sharp, or has little loss, is the plasmon at 13.65 eV.", "Up to 8 eV, the mean ε₂ of the transitions between bands has local peaks of 17 at 2.0 eV and 7.9 at 4.3 eV. For light polarised along a, the ε₂ of the transitions between bands is already over 1 at 0.3 eV, the lowest energy that is looked at, so no onset is given. A clear window, in which it stays under 1 just above the plasmon, is looked for only where the plasmon lies under 5 eV.", "At 633 nm, by axis, ε is −0.44 + 15i along a, 7.0 + 15i along b and 5.4 + 21i along c. Depending on the polarisation, it reflects 50% along a, 44% along b and 51% along c, a contrast of 8 points by the unrounded values.", "The absorption of a small sphere of it in water has no strong, clear peak between 0.5 and 5 eV, but rises to 66 μm² per μm³ by 5 eV. The sphere's plasmon needs ε₁ near −3.5 and a small ε₂.", "From 0.77 eV to 0.87 eV the crystal is hyperbolic: ε₁ is negative for one polarisation and positive for another, and in both larger in size than ε₂. The loss matters least at 0.82 eV, where ε is −26 + 16i along a, 14 + 13i along b and 7.8 + 25i along c. Its lower end is set by the positive ε₁, and just beyond it ε is 11 + 11i along b. Its upper end is set by the positive ε₁, and just beyond it ε is 15 + 15i along b."]}, "run_times": {"this_property": ["r²SCAN single point with independent-particle optics (16 atoms, 192 k-points, 207 bands, k·p interpolation between the k-points): 71 s on 16 vCPUs (AMD EPYC)."]}}